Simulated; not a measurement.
{"formula": "Pd9ZnBi2", "space_group": "P4/mmm", "property": "optical response and colour of a metal", "method": {"name": "r²SCAN", "program": "dft", "known_error": "In our tests on 21 metals, its reflectance near 633 nm missed the measured one by 4 percentage points in the median, but by 19 to 28 in copper, TiN and AuAl₂, and in an earlier test by 38 in VN."}, "notes": ["The spectrum is that of independent particles, without local fields or spin–orbit coupling. The free electrons' damping isn't calculated, but taken as 0.1 eV. The transitions between bands are smeared by 0.1 eV, and their lifetimes, which would smooth peaks and dips, are left out.", "A reflectance is a flat surface's at normal incidence, and the colour is that of its mirror reflection in daylight. They and ε are means over polarisations. The film is free-standing and has that mean ε, and the sunlight is AM1.5G. The sphere is far smaller than the wavelength, and a value for a range is a mean over photon energy.", "The lowest plasmon is taken as the first energy at which ε₁ rises through zero with an ε₂ under 2, or under 5 if that zero is sharp."], "structure": {"cell": {"a": 4.042, "c": 11.973}, "sites": [["Pd", "1a", 0, 0, 0], ["Pd", "2e", 0, 0.5, 0.5], ["Pd", "2g", 0, 0, 0.3323], ["Pd", "4i", 0, 0.5, 0.1537], ["Zn", "1c", 0.5, 0.5, 0], ["Bi", "2h", 0.5, 0.5, 0.3194]], "relaxed_in": "r²SCAN", "starting_structure": "a calculated one from the Alexandria database"}, "values": {"unscreened_plasma_energy_of_free_electrons_eV": 2.05, "polarisation_of_plasmon_and_onset": "none, as they are those of the mean ε", "lowest_plasmon_eV": null, "interband_onset_eV": null, "reflectance_percent": {"450 nm": 64, "550 nm": 68, "633 nm": 65, "650 nm": 65}, "permittivity_at_633_nm": {"ε1": -4.4, "ε2": 37}, "interband_ε2": {"0.5 eV": 44, "0.75 eV": 48, "1 eV": 57, "1.25 eV": 48, "1.5 eV": 47, "2 eV": 36, "3 eV": 13, "5 eV": 6.1}, "plasmonic_quality_−ε1/ε2_at_633_nm": 0.12, "colour_CIELAB": {"L*": 85, "a*": -2, "b*": 2, "C*": 3}, "sunlight_absorbed_by_an_opaque_piece_percent": 35, "daylight_through_a_10_nm_film_percent": 13, "width_of_hyperbolic_range_eV": 0.0, "absorption_of_a_small_sphere_in_water_um2_per_um3": {"400 to 700 nm": 12, "700 to 1350 nm": 2.8}, "mean_interband_ε2_from_800_to_2500_nm": 49}, "ground_state": {"method": "r²SCAN", "program": "dft", "energy_above_hull_meV_per_atom": 1, "magnetic_order": "none"}, "notes_on_the_results": {"notes": ["The free electrons' plasma energy is 2.05 eV (2.0 across c and 2.1 along c). The mean ε₁ first rises through zero at 0.20 eV, but with an ε₂ of 102 that is too damped to count as a plasmon. The mean ε has no plasmon up to 24 eV.", "Up to 8 eV, the mean ε₂ of the transitions between bands has a local peak of 57 at 1.0 eV. It is already over 1 at 0.3 eV, the lowest energy that is looked at, so no onset is given.", "The absorption of a small sphere of it in water has no strong, clear peak between 0.5 and 5 eV, but rises to 78 μm² per μm³ by 5 eV. The sphere's plasmon needs ε₁ near −3.5 and a small ε₂.", "From 7.28 eV to 7.59 eV, ε₁ is negative for one polarisation and positive for another, and that is the widest of several such stretches. But to count as hyperbolic it has to be larger in size than ε₂ in both, and no such range is 0.05 eV wide. Within that stretch it comes nearest at 7.52 eV, where ε is −0.19 + 3.2i across c and 0.03 + 3.4i along c."]}, "run_times": {"this_property": ["r²SCAN single point with independent-particle optics (12 atoms, 324 k-points, 162-point k-mesh for the optics, 207 bands, k·p interpolation between the k-points): 2.9 min on 4 vCPUs (AMD EPYC)."]}}